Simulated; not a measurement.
{"formula": "MgWO4", "space_group": "C2/c", "property": "effective masses", "method": {"name": "r²SCAN+rVV10 without spin–orbit coupling or phonons, as the bare bands' conductivity masses, averaged over each edge's carriers at 300 K", "program": "The DFT code and BoltzTraP2 26.3.1", "known_error": "In our tests against HSE06 with spin–orbit coupling, r²SCAN's mean masses were 8% off for the electrons of 12 semiconductors and 13% off for the holes of nine, which were mostly too light."}, "notes": ["A carrier's mass is the harmonic mean over directions.", "The distance to the next band is the least at one k-point, among the states within 0.1 eV of the edge.", "The remaining notes are on the crystal's structure and ground state.", "In a wide-gap oxide of Ti, V, Nb, Ta, Mo or W, the gap in r²SCAN+rVV10 is typically 0 to 15% below the measured edge of absorption, by our tests."], "caution": "The crystal's structure or ground state is in some doubt; see the notes after the results.", "structure": {"cell": {"a": 6.27, "b": 12.001, "c": 4.829, "beta": 129.65}, "sites": [["Mg", "4e", 0, 0.0942, 0.25], ["W", "4e", 0, 0.5966, 0.25], ["O", "8f", 0.2202, 0.3173, 0.7383], ["O", "8f", 0.2396, 0.4587, 0.227]], "relaxed_in": "r²SCAN+rVV10", "starting_structure": "a calculated one from the Alexandria database"}, "values": {"electron_mass_mₑ": 2.2, "electron_masses_by_direction_mₑ": {"at 8° from a": 1.4, "at 8° from the normal to the ab plane": 3.0, "along b": 3.0}, "electron_mass_within_layers_mₑ": 1.9, "electron_density_of_states_mass_mₑ": 2.3, "effective_density_of_conduction_states_at_300_K_per_cm3": 8.8e+19, "conduction_bottom_at": "Γ", "distance_to_the_next_conduction_band_eV": 0.41, "hole_mass_mₑ": 2.2, "hole_masses_by_direction_mₑ": {"at 8° from a": 1.2, "at 8° from the normal to the ab plane": 2.2, "along b": 19}, "hole_mass_within_layers_mₑ": 1.5, "hole_density_of_states_mass_mₑ": 4.9, "effective_density_of_valence_states_at_300_K_per_cm3": 2.7e+20, "valence_top_at": "Γ", "distance_to_the_next_valence_band_eV": 0.0}, "ground_state": {"method": "r²SCAN+rVV10", "program": "dft", "energy_above_hull_meV_per_atom": 81, "magnetic_order": "none"}, "notes_on_the_results": {"notes": ["The remaining notes are on the crystal's structure and ground state.", "The crystal lies 81 meV per atom above another structure of this formula, a measured one (COD 9013903) in space group P2/c."]}, "run_times": {"this_property": ["r²SCAN+rVV10 single point with band energies, 5 runs (12 atoms, 60 k-points): from 8 s (bands at 123 k-points) to 11 s (bands at 289 k-points) on 16 vCPUs (AMD EPYC), summing to 48 s.", "r²SCAN+rVV10 single point with band energies (12 atoms, 60 k-points, bands at 1 k-point): 7 s on 4 vCPUs (AMD EPYC).", "BoltzTraP2, band interpolation and Boltzmann transport (12 atoms, 6 bands, 639 irreducible k-points): 10 s on 4 vCPUs (Intel Xeon).", "Together these used 14 vCPU-minutes."]}}